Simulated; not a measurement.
{"formula": "GaPSe3S", "space_group": "P1", "property": "electric field gradients and quadrupole couplings", "method": {"name": "r²SCAN+rVV10", "program": "dft", "known_error": "In our tests on 74 crystals, 83 quadrupole couplings of various elements lay typically 10% from the measured ones, and within 25% four times in five, though small ones can be far off."}, "notes": ["The gradients are for atoms at rest. Vzz is the tensor's principal value of largest size. A coupling is the size of eQVzz/h, for the isotope's tabulated quadrupole moment Q (Stone, IAEA, INDC(NDS)-0833, 2021). A site's number counts its element's sites in the structure's order.", "The remaining notes are on the crystal's structure and ground state.", "The gap in r²SCAN+rVV10 is typically 20 to 30% too narrow, by our tests."], "caution": "Some of these results are doubtful; see the notes after them.", "values": {"sites": {"Ga": {"Vzz_1e21_V_per_m2": 2.54, "asymmetry": 0.39, "Vzz_axis": "at 58° to its shortest bond (to S)", "isotope": "69Ga", "quadrupole_coupling_size_MHz": 10.5, "highest_NQR_line_MHz": 5.39}, "P": {"Vzz_1e21_V_per_m2": 0.29, "asymmetry": 0.83}, "Se1": {"Vzz_1e21_V_per_m2": 41.9, "asymmetry": 0.96}, "Se2": {"Vzz_1e21_V_per_m2": 41.6, "asymmetry": 0.9}, "Se3": {"Vzz_1e21_V_per_m2": 41.2, "asymmetry": 0.92}, "S": {"Vzz_1e21_V_per_m2": 17.6, "asymmetry": 0.83, "isotope": "33S", "quadrupole_coupling_size_MHz": 29.5, "highest_NQR_line_MHz": 16.4}}}, "structure": {"cell": {"a": 5.661, "b": 5.732, "c": 6.074, "alpha": 118.14, "beta": 116.98, "gamma": 89.82}, "sites": [["Ga", "1a", 0, 0, 0], ["P", "1a", 0.2413, 0.7492, 0.5071], ["Se", "1a", 0.3675, 0.405, 0.2536], ["Se", "1a", 0.5888, 0.1162, 0.7542], ["Se", "1a", 0.8767, 0.8496, 0.2528], ["S", "1a", 0.1428, 0.6465, 0.7424]], "relaxed_in": "r²SCAN+rVV10", "starting_structure": "a calculated one from the Open Quantum Materials Database"}, "ground_state": {"method": "r²SCAN+rVV10", "program": "dft", "energy_above_hull_meV_per_atom": 0, "magnetic_order": "none"}, "notes_on_the_results": {"notes": ["By Löwdin's projections, Ga's p orbital along the axis of Vzz holds 0.56 electrons, and the two across it 0.59 each on average. These counts move charge from anions to cations, so they compare only between sites with like neighbours, and to about 0.03 electron. In our tests an imbalance of under 0.2 electron followed the gradient poorly.", "Where the asymmetry is near 1, Vzz's sign and axis say little."]}, "run_times": {"this_property": ["r²SCAN+rVV10 single point with electric field gradients (6 atoms, 294 k-points): 10 s on 16 vCPUs (AMD EPYC).", "r²SCAN+rVV10 single point (6 atoms, 294 k-points): 18 s on 16 vCPUs (AMD EPYC).", "Together these used 7.5 vCPU-minutes."]}}